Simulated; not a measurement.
{"formula": "SrNbVO6", "space_group": "P3", "property": "band gap under pressure", "method": {"name": "r²SCAN, from cells of slightly less and more volume with the shape and atoms relaxed, at 0 K", "program": "dft", "known_error": "In our tests of r²SCAN on nine mostly stiff crystals without moments, the gap's dE/d ln V was on average 1.0 eV from the measured one and its dE/dP 7 meV per GPa, though a soft crystal's error per GPa can be many times that."}, "notes": ["The remaining notes are on the crystal's structure and ground state.", "In our tests on thirteen oxides of pentavalent V, the gap in r²SCAN was from 13% narrower than the measured one to 30% wider, and more often wider."], "caution": "Some of these results are doubtful; see the notes after them.", "structure": {"cell": {"a": 5.161, "c": 5.337}, "sites": [["Sr", "1a", 0, 0, 0], ["Nb", "1b", "1/3", "2/3", 0.4476], ["V", "1c", "2/3", "1/3", 0.5534], ["O", "3d", 0.3841, 0.0158, 0.2974], ["O", "3d", 0.3946, 0.3824, 0.704]], "relaxed_in": "r²SCAN", "starting_structure": "a calculated one from the Alexandria database"}, "values": {"gap_slope_with_pressure_meV_per_GPa": 4.2, "gap_slope_with_log_volume_eV": -0.36, "least_direct_gap_slope_with_log_volume_eV": -0.31, "hydrostatic_bulk_modulus_GPa": 86.9}, "ground_state": {"method": "r²SCAN", "program": "dft", "energy_above_hull_meV_per_atom": 47, "band_gap_eV": 3.23, "magnetic_order": "none"}, "notes_on_the_results": {"notes": ["With 2% less and more volume (steps of 0.02 in ln V), and the shape and atoms relaxed, the pressure changes by +1.81 and −1.66 GPa, which is a bulk modulus of 86.9 GPa. Each 1% of volume changes a by 0.18% and c by 0.65%.", "The r²SCAN gap changes by +8 meV when squeezed and by −7 meV when stretched, so dE/d ln V is −0.36 eV and dE/dP is 4.2 meV per GPa.", "The least direct gap changes by +7 meV when squeezed and by −5 meV when stretched, so its dE/d ln V is −0.31 eV and its dE/dP is 3.5 meV per GPa.", "A slope of under 1 eV in the volume is within the method's error, so even its sign is unsure."]}, "run_times": {"this_property": ["r²SCAN relaxation in a fixed cell, 5 runs (9 atoms, 7×7×7 k-mesh): from 6 s (3 steps) to 12 s (5 steps) on 16 vCPUs (AMD EPYC), summing to 49 s.", "r²SCAN single point with band energies, 3 runs (9 atoms, 81 k-points, bands at 50 k-points): 11 s each on 4 vCPUs (AMD EPYC), summing to 33 s.", "Together these used 15 vCPU-minutes."]}}